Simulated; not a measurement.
{"formula": "Si", "space_group": "C2/m", "property": "lattice thermal conductivity", "of": {"temperature_K": 300}, "method": {"name": "the phonons' Boltzmann equation with three-phonon, four-phonon and isotope scattering, and wave-like tunnelling between branches, on forces from r²SCAN", "program": "The DFT code, phono3py 4.13 and FourPhonon 1.3, with our own scripts for the force constants", "known_error": "In our test of r²SCAN near 300 K on 44 crystals that are bonded in three dimensions, it lay typically 13% above single crystals' measured values and 50% above polycrystals', and one in ten was off by a factor of 2."}, "notes": ["The conductivity is a mean over directions, for the perfect lattice as it is at 0 K, whether or not that survives to this temperature.", "The force constants were fitted to the forces in 178 randomly displaced supercells.", "The strongest bonds set the cubic forces' share, which says little of a loosely held atom.", "The carriers' medians are weighted by the heat that each mode carries, and that of the free path needn't be the product of the other two. These medians follow whichever modes still carry the heat, so more scattering can raise them.", "Branches are counted from the lowest at each wavevector.", "The phonons' mesh has 1,350 wavevectors, and a listed mode's share of the heat is that of all its equivalent wavevectors together. The modes nearest Γ also stand for the longer waves that the mesh misses, so their shares, and those of the lowest frequencies, depend on the mesh.", "The grains' walls are taken to scatter every phonon. The values by axis within one grain include tunnelling.", "Wavevectors q are in the reciprocal axes of the conventional cell."], "caution": "The crystal's structure or ground state is in some doubt; see the notes after the results.", "structure": {"cell": {"a": 13.846, "b": 3.847, "c": 6.338, "beta": 96.8}, "sites": [["Si", "4i", 0.0556, 0, 0.3743], ["Si", "4i", 0.2128, 0, 0.5575], ["Si", "4i", 0.273, 0, 0.9146], ["Si", "4i", 0.441, 0, 0.8465]], "relaxed_in": "r²SCAN", "starting_structure": "a calculated one from the Alexandria database"}, "values": {"conductivity_W_per_m_K": 64, "conductivity_by_axis_W_per_m_K": {"a": 46, "b": 85, "c": 60}, "isotopically_pure_conductivity_W_per_m_K": 66, "conductivity_in_100_nm_grains_W_per_m_K": 21, "conductivity_by_axis_within_one_100_nm_grain_W_per_m_K": {"a": 14, "b": 32, "c": 18}, "frequency_below_which_heat_is_carried_in_100_nm_grains_cm-1": {"50%": 142, "90%": 277}, "percent_of_heat_by_the_lowest_three_branches_in_100_nm_grains": 47, "lattice_thermal_diffusivity_mm2_per_s": 40, "isochoric_heat_capacity_MJ_per_m3_K": 1.58, "heat_carriers": {"median_free_path_nm": 330, "median_speed_km_per_s": 4.3, "median_lifetime_ps": 67, "percent_of_heat_capacity_that_carries_half_the_heat": 1.2}, "frequency_below_which_heat_is_carried_cm-1": {"50%": 86, "90%": 194}, "percent_of_heat_by_frequency_cm-1": {"0 to 25": 5, "25 to 50": 16, "50 to 75": 21, "75 to 100": 15, "100 to 125": 14, "125 to 150": 9, "150 to 175": 7, "175 to 200": 4, "200 to 225": 3, "225 to 250": 2, "over 250": 5}, "percent_of_heat_by_branch": {"1": 28, "2": 25, "3": 21, "4": 6, "5": 4, "6": 3, "7 to 24": 13}, "modes_that_carry_the_most_heat": [{"branch": 3, "at": "q = (1/5, 1/15, 0)", "equivalent_wavevectors": 4, "frequency_cm-1": 61, "speed_km_per_s": 8.0, "lifetime_ps": 180, "percent_of_heat": 2.1}, {"branch": 3, "at": "q = (0, 1/15, 0)", "equivalent_wavevectors": 2, "frequency_cm-1": 51, "speed_km_per_s": 8.6, "lifetime_ps": 210, "percent_of_heat": 1.8}, {"branch": 1, "at": "q = (0, 1/15, 0)", "equivalent_wavevectors": 2, "frequency_cm-1": 24, "speed_km_per_s": 4.1, "lifetime_ps": 910, "percent_of_heat": 1.8}, {"branch": 1, "at": "q = (1/5, 0, 0)", "equivalent_wavevectors": 2, "frequency_cm-1": 21, "speed_km_per_s": 4.2, "lifetime_ps": 1100, "percent_of_heat": 1.8}, {"branch": 3, "at": "q = (0, 0, 1/9)", "equivalent_wavevectors": 2, "frequency_cm-1": 53, "speed_km_per_s": 8.8, "lifetime_ps": 190, "percent_of_heat": 1.7}, {"branch": 3, "at": "q = (0, 1/15, 1/9)", "equivalent_wavevectors": 4, "frequency_cm-1": 74, "speed_km_per_s": 8.7, "lifetime_ps": 110, "percent_of_heat": 1.5}, {"branch": 3, "at": "q = (1/5, 0, 0)", "equivalent_wavevectors": 2, "frequency_cm-1": 40, "speed_km_per_s": 8.2, "lifetime_ps": 220, "percent_of_heat": 1.3}, {"branch": 1, "at": "q = (0, 1/15, 1/9)", "equivalent_wavevectors": 4, "frequency_cm-1": 37, "speed_km_per_s": 4.3, "lifetime_ps": 360, "percent_of_heat": 1.3}], "heat_capacity_weighted_anharmonic_linewidth_percent_of_frequency": 0.34, "cubic_forces_at_classical_thermal_displacements_percent_of_harmonic": 15, "four_phonon_percent_of_heat_carrying_phonons_scattering": 6, "tunnelling_percent_of_conductivity": 0}, "measured": ["Measured on Si (Fd-3m): thermal conductivity 150 W/(m K) (bulk).", "Measured on Si (cubic, Fd-3m): thermal conductivity 149 W/(m K) (single crystal).", "Measured on Si (Fd-3m): thermal conductivity 157 W/(m K) (intrinsic, pure).", "Measured on Si (diamond, Fd-3m): thermal conductivity 149 W/(m K) (298 K).", "Measured on Si (Fd-3m): thermal conductivity 146 W/(m K) (295 K, time-domain thermoreflectance).", "Measured on Si (diamond, Fd-3m): thermal conductivity 1.5 W/(cm K)."], "ground_state": {"method": "r²SCAN", "program": "dft", "energy_above_hull_meV_per_atom": 82, "magnetic_order": "none"}, "notes_on_the_results": {"notes": ["The conductivity would be 7% higher without four-phonon scattering, and 2% lower in the relaxation-time approximation.", "Our own correction for the longest sound waves, which phono3py's mesh samples poorly, gives 12% of the conductivity.", "By the fitted force constants, the lowest optical mode at Γ is 100 cm⁻¹, moving the atoms mostly along b; and the lowest mode of the waves that double the cell, at the zone-boundary point q = (1, 0, 0), is 75 cm⁻¹, moving the atoms mostly along b.", "A separate calculation of its harmonic spectrum, by frozen waves, found no imaginary mode at its own wavevectors.", "The remaining notes are on the crystal's structure and ground state.", "Another structure of this formula, a measured one (COD 4104917) in space group Fd-3m, lies 82 meV per atom below the crystal.", "In r²SCAN, a gap as narrow as this crystal's is often half the real one, or less."]}, "run_times": {"this_property": ["Drawing of randomly displaced supercells: 2 s on 4 vCPUs (AMD EPYC).", "r²SCAN single point, 182 runs: from 5 s (24 atoms, 48 k-points) to 24 s (40 atoms, 4×4×4 k-mesh) on 16 vCPUs (AMD EPYC), summing to 31 min.", "phono3py and FourPhonon, phonon Boltzmann transport with three-phonon scattering and randomly sampled four-phonon processes, after a fit of force constants to given forces (8 atoms, 1,350 three-phonon q-points): 6.1 min on 16 vCPUs (AMD EPYC).", "Together these used 10 vCPU-hours."]}}